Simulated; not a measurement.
{"formula": "CuCo(PO4)2", "space_group": "P2_1/m", "property": "magnetic ground state among collinear orders", "method": {"name": "r²SCAN", "program": "dft", "known_error": "On insulators without a U in our tests, it told rightly whether a magnet has a net moment or is an antiferromagnet in 124 of 135, missed measured ordered moments by 0.4 μB on average, and gave an order to 9 of 22 that really have none. Its competing phases and elements may have used any of our builds. Put on one zero, their energies agreed within 0.13 meV per atom in nine of ten, but about one magnetic run in fifty ended in another state."}, "notes": ["The moments are spins alone, and a site's is that within a sphere whose radius is about 0.4 of its atom's shortest bond.", "A label such as O1 counts that element's sites, in the structure's order.", "r²SCAN binds monovalent Cu in oxides too weakly against divalent Cu and the metal, by about 0.1 eV for each Cu atom in our test against measurement. So it makes Cu₂O unstable against CuO and Cu, though the real one is stable."], "caution": "Some of these results are doubtful; see the notes after them.", "structure": {"cell": {"a": 4.881, "b": 5.857, "c": 9.987, "beta": 95.59}, "sites": [["Cu", "2e", 0.1432, 0.25, 0.1932], ["Co", "2e", 0.4425, 0.25, 0.7059], ["P", "2e", 0.6057, 0.25, 0.4009], ["P", "2e", 0.9508, 0.25, 0.892], ["O", "2e", 0.2511, 0.25, 0.8729], ["O", "2e", 0.289, 0.25, 0.3664], ["O", "2e", 0.6573, 0.25, 0.5532], ["O", "2e", 0.9031, 0.25, 0.0419], ["O", "4f", 0.2258, 0.5552, 0.1811], ["O", "4f", 0.2712, 0.5364, 0.6618]], "relaxed_in": "r²SCAN", "starting_structure": "a calculated one from the Alexandria database"}, "values": {"magnetic_order": "antiferromagnetic", "kind_of_order_is_decided_in_this_method": true, "net_moment_μB_per_formula_unit": 0.0, "site_moments_μB": {"Co": [2.92, -2.92], "O1": [0.06, -0.06], "O3": [0.1, -0.1], "O5": [0.03, -0.03], "O6": [0.14, -0.14]}, "list_of_orders": [{"order": "the ground state's order (spins opposed in all of the Co–Co pairs at 4.88 Å, half at 5.12 Å and half at 6.54 Å)", "energy_meV_per_magnetic_atom": -48}, {"order": "spins opposed in none of the Co–Co pairs at 4.88 Å, half at 5.12 Å and half at 6.54 Å", "energy_meV_per_magnetic_atom": -47}, {"order": "spins opposed in all of the Co–Co pairs at 4.88 Å, all at 5.12 Å and all at 6.54 Å", "energy_meV_per_magnetic_atom": -20}, {"order": "spins opposed in none of the Co–Co pairs at 4.88 Å, all at 5.12 Å and all at 6.54 Å", "energy_meV_per_magnetic_atom": -18.8}, {"order": "parallel spins", "energy_meV_per_magnetic_atom": 0}]}, "ground_state": {"method": "r²SCAN", "program": "dft", "energy_above_hull_meV_per_atom": 68}, "notes_on_the_results": {"notes": ["By their coarse meshes of k-points, the list's energies can be several meV off.", "Spins are opposed in all of the Co–Co pairs at 4.88 Å and in half at 5.12 Å. The spins form (110) layers 1.4 to 2.3 Å apart, two up and two down.", "This is the lowest state found from 14 collinear starts. The list's distances and energies, per Co, are from rougher runs with fewer k-points, on the structure relaxed from parallel spins. With the full k-points, and relaxed only where that promised a gain, this state lies 48 meV per Co below parallel spins. Relaxing this order promised next to no gain, so its structure is the one to which the parallel start relaxed. The list leaves out further states, from −18.8 up.", "Without a U, the gap in r²SCAN of a compound with moments on an open d shell can be several times too narrow."]}}